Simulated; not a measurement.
{"formula": "YbMgTl2", "space_group": "Fm-3m", "property": "plasma frequency and Fermi velocity", "method": {"name": "r²SCAN", "program": "The DFT code and BoltzTraP2 26.3.1", "known_error": "In our tests on 28 metals, its plasma frequencies missed the measured ones by 13% in the median and were mostly too high, most of all in the magnets Fe and FeSn, at 1.7 and 2.6 times the measured."}, "notes": ["The sums over the Fermi surface are at 300 K, without spin–orbit coupling. The plasma frequency is Drude's, unscreened. All electrons are taken to have one mean free path λ, which isn't calculated. Correlations that make electrons heavier are left out.", "The remaining notes are on the crystal's structure and ground state.", "r²SCAN binds trivalent Yb too weakly, by about 0.6 eV for each Yb atom beyond its usual error, and divalent YbCl₂ by 0.4, in our tests against measurement. It also puts Yb's filled 4f levels too high, which narrows the gap of a compound of divalent Yb or closes it."], "caution": "Some of these results are doubtful; see the notes after them.", "structure": {"cell": {"a": 7.385}, "sites": [["Yb", "4a", 0, 0, 0], ["Mg", "4b", 0.5, 0.5, 0.5], ["Tl", "8c", 0.25, 0.25, 0.25]], "relaxed_in": "r²SCAN", "starting_structure": "a calculated one from the Alexandria database"}, "values": {"plasma_frequency_eV": 4.32, "rms_fermi_velocity_1e5_m_per_s": 7.64, "resistivity_times_mean_free_path_1e-16_ohm_m2": 21.6}, "ground_state": {"method": "r²SCAN", "program": "dft", "energy_above_hull_meV_per_atom": 0, "magnetic_order": "none"}, "notes_on_the_results": {"notes": ["On their own k-mesh, these sums have 0.31 states per eV and atom at the Fermi level.", "These figures aren't quite converged: between the two densest k-meshes that were used, the plasma frequency differs by 4%.", "A check of the slopes at some points suggests that the interpolation makes the plasma frequency about 4% too low.", "The remaining notes are on the crystal's structure and ground state.", "Spin–orbit coupling takes the ground state's density of states at the Fermi level from 0.29 to 0.40 per eV per atom."]}, "run_times": {"this_property": ["r²SCAN single point with band energies, 10 runs (4 atoms, 432 k-points): from 9 s (bands at 35 k-points) to 35 s (bands at 320 k-points) on 4 vCPUs (Intel Xeon), summing to 3.5 min.", "r²SCAN single point with band energies, 6 runs (4 atoms, 432 k-points): from 7 s (bands at 1,140 k-points) to 26 s (bands at 2,812 k-points) on 16 vCPUs, summing to 86 s.", "BoltzTraP2, band interpolation and Boltzmann transport, 6 runs (4 atoms, 6 bands): from 22 s (35 irreducible k-points) to 3.0 min (3,107 irreducible k-points) on 4 vCPUs (Intel Xeon), summing to 6.0 min.", "BoltzTraP2, band interpolation and Boltzmann transport (4 atoms, 6 bands, 8,436 irreducible k-points): 15 min on 32 vCPUs (Intel Xeon).", "Together these used 8.8 vCPU-hours."]}}